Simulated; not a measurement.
{"formula": "ZrVO4", "space_group": "P2/c", "property": "core-level shift in X-ray photoemission", "of": {"line": "O 1s", "reference": "IrO₂, in space group 136"}, "method": {"name": "r²SCAN without a U or spin–orbit coupling, with a core electron taken out of one atom in a supercell of 96 atoms, and the valence electrons relaxed (ΔSCF). Our own script subtracts the reference crystal's result", "program": "VASP 6.6.1, with our DFT code and pydefect 0.10.1 for a charged supercell's images", "known_error": "Our only tests on magnets were ten lines of Fe, Co, Ni, NiO, Co₃Sn₂S₂, CuBi₂O₄ and VN (to which r²SCAN gives moments), of which divalent Cu's lay 1.5 eV below the measured one, and the others from 0.7 below to 0.4 above, while in ionic oxides without moments most lines were about 1 eV too high."}, "notes": ["The spins were started in the crystal's antiferromagnetic order, but without its U. The reference, IrO₂, is calculated with no moments allowed, so any shift includes what the moments themselves do.", "The hole leaves the supercell charged. The screening part includes a correction of +0.31 eV for its periodic images, with the electrons' permittivity of 6.3 to 7.3 that our DFT code gives in PBEsol+U.", "Counted from the valence band's top, as the known error's measurements of such crystals are too, a shift tells as much of that top as of the atom's charge. Counted from the Fermi level, as most spectra are, the line would lie higher by up to that top's real distance from the conduction band. The top is r²SCAN's, whose error differs between kinds of state, so a small shift between two crystals with unlike tops may be the functional's.", "The sites of O are numbered as the structure lists them, and a value without a site is the mean over its atoms.", "A positive shift is a higher binding energy than the reference's. The initial-state part is from the level's depth in the ground state, and the screening part is positive where the hole is screened less well than in the reference. Satellites, vibrations and surfaces are left out.", "The level's depth is from the crystal's own cell, and the screening part from two runs of the supercell with the same settings, with the hole and without. There the hole's atom is a species of its own, and the others may have softer PAW files.", "The reference was calculated at its measured structure.", "The remaining notes are on the crystal's structure and ground state.", "r²SCAN+U can choose the wrong magnetic order, or give one to a crystal that really has none.", "A U can give moments to a compound with one d electron that really has none, as it does the metal SrVO₃, and VO₂, whose ions really pair."], "structure": {"cell": {"a": 4.865, "b": 5.153, "c": 5.022, "beta": 97}, "sites": [["Zr", "2e", 0, 0.2387, 0.25], ["V", "2f", 0.5, 0.6963, 0.25], ["O", "4g", 0.2377, 0.0811, 0.5958], ["O", "4g", 0.2548, 0.4345, 0.9836]], "relaxed_in": "r²SCAN+U (U = 1 eV on V)", "starting_structure": "a calculated one from the Alexandria database"}, "values": {"binding_energy_from_the_valence_band_top_eV": 529.6, "binding_energy_shift_eV": -0.4, "initial_state_part_eV": -1.45, "screening_part_eV": 1.05, "binding_energy_from_the_valence_band_top_by_site_eV": {"O1": 529.49, "O2": 529.72}, "binding_energy_shift_by_site_eV": {"O1": -0.51, "O2": -0.28}, "initial_state_part_by_site_eV": {"O1": -1.54, "O2": -1.35}, "screening_part_by_site_eV": {"O1": 1.04, "O2": 1.06}, "counted_from": "the valence band's top", "reference_counted_from": "the Fermi level"}, "ground_state": {"method": "r²SCAN+U", "program": "our DFT code", "energy_above_hull_meV_per_atom": 5, "magnetic_order": "antiferromagnetic"}, "notes_on_the_results": {"notes": ["In r²SCAN, whose gaps are usually too narrow, the hole at O1 pulls an empty level down to the valence band, and 0.1 electrons fall into it. That makes the energy less sure than usual. If a real hole does so too, its line has satellites, and this is the energy of its best screened part."]}, "run_times": {"this_property": ["Our DFT code, PBEsol+U DFPT permittivity and Born charges with their ground state (24 atoms, 140 k-points, further k-points of its own for the field's response, spin-polarised): 1.9 min on 16 vCPUs (AMD EPYC).", "pydefect, image-charge correction: 2 s on 4 vCPUs (AMD EPYC).", "Its runs, timed or not, include those on its reference."]}}